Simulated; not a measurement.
{"formula": "CuC3N3H4Br", "space_group": "P-1", "property": "electronic permittivity and Born charges", "method": {"name": "HSE06 perturbation theory, with the ions held, on the structure from r²SCAN+rVV10", "program": "dft", "known_error": "In our tests of HSE06 on 19 crystals without moments, the electronic permittivity was typically 2% from the measured one, and at worst 35% too low, but no tested crystal was molecular or hydrogen-bonded."}, "notes": ["The indices and the reflectance, at normal incidence, hold well below the gap and above the vibrations, and the polarisability is by Clausius and Mossotti's relation. A single permittivity is a mean over directions, and the single index and the reflectance follow from the mean electronic permittivity. The principal indices are listed lowest first, and the birefringence is their spread.", "Tensors have x along a and y in the plane of a and b, and a Born tensor is that of the atom at its site's listed position, with a row for each direction of the field. An element's sites are numbered in the structure's order.", "The structure's stability wasn't tested in HSE06.", "The remaining notes are on the crystal's structure and ground state.", "r²SCAN binds monovalent Cu in halides too weakly against divalent Cu and the metal, by 0.3 to 0.5 eV for each Cu atom in our tests against measurement. So it makes the real CuCl, CuBr and CuI unstable, and halides with less Cu too stable.", "r²SCAN+rVV10 puts Cu's and Ag's filled d levels too high, so such a compound's gap is typically 0.6 to 1.1 eV too narrow, and can close."], "values": {"electronic_permittivity": 3.06, "refractive_index": 1.75, "principal_refractive_indices": [1.64, 1.782, 1.816], "birefringence": 0.176, "reflectance_below_the_gap": 0.074, "electronic_polarisability_Å3_per_formula_unit": 13.7, "electronic_permittivity_tensor": [[3.08, 0.09, 0.28], [0.09, 3.15, -0.08], [0.28, -0.08, 2.93]], "born_charges_e": [{"site": "Cu", "mean": 0.77, "tensor": [[0.48, 0.03, -0.24], [0.02, 1.02, 0.06], [-0.22, -0.02, 0.82]]}, {"site": "C1", "mean": 0.35, "tensor": [[0.52, 0.37, 0.16], [0.22, 0.33, 0.09], [0.32, 0.22, 0.2]]}, {"site": "C2", "mean": 0.3, "tensor": [[0.27, -0.38, 0.24], [-0.19, 0.2, -0.19], [0.14, -0.3, 0.43]]}, {"site": "C3", "mean": 0.36, "tensor": [[0.56, 0.05, 0.36], [0.1, -0.01, 0.07], [0.39, 0, 0.54]]}, {"site": "N1", "mean": -0.35, "tensor": [[-0.4, 0.07, 0.03], [0.19, -0.26, 0.09], [-0.07, 0.1, -0.39]]}, {"site": "N2", "mean": -0.35, "tensor": [[-0.37, -0.07, -0.03], [-0.19, -0.33, -0.18], [-0.02, -0.02, -0.36]]}, {"site": "N3", "mean": -0.64, "tensor": [[-0.77, -0.08, -0.55], [-0.11, -0.52, 0.04], [-0.46, -0.08, -0.62]]}, {"site": "H1", "mean": 0.24, "tensor": [[0.23, -0.06, -0.03], [-0.04, 0.19, 0], [-0.03, -0.01, 0.3]]}, {"site": "H2", "mean": 0.06, "tensor": [[0, -0.04, -0.04], [-0.01, 0.2, -0.01], [-0.08, -0.01, -0.02]]}, {"site": "H3", "mean": 0.25, "tensor": [[0.35, 0.15, 0], [0.11, 0.26, 0.04], [-0.03, 0.02, 0.15]]}, {"site": "H4", "mean": 0.11, "tensor": [[0.06, 0, -0.13], [-0.06, 0.14, 0.04], [-0.13, 0.08, 0.13]]}, {"site": "Br", "mean": -1.11, "tensor": [[-0.92, -0.04, 0.24], [-0.04, -1.22, -0.05], [0.19, 0.03, -1.19]]}]}, "structure": {"cell": {"a": 6.063, "b": 6.665, "c": 7.411, "alpha": 83.05, "beta": 71.29, "gamma": 86.72}, "sites": [["Cu", "2i", 0.0165, 0.2598, 0.4766], ["C", "2i", 0.2836, 0.8064, 0.7632], ["C", "2i", 0.3447, 0.1275, 0.6948], ["C", "2i", 0.4446, 0.0528, 0.0899], ["N", "2i", 0.1667, 0.8753, 0.6461], ["N", "2i", 0.2047, 0.0816, 0.6033], ["N", "2i", 0.3982, 0.9595, 0.7964], ["H", "2i", 0.291, 0.6523, 0.8252], ["H", "2i", 0.282, 0.9807, 0.1777], ["H", "2i", 0.4135, 0.2749, 0.6895], ["H", "2i", 0.4101, 0.2125, 0.0547], ["Br", "2i", 0.2244, 0.5438, 0.2511]], "relaxed_in": "r²SCAN+rVV10", "starting_structure": "a measured one from the Crystallography Open Database"}, "ground_state": {"method": "r²SCAN+rVV10", "program": "dft", "energy_above_hull_meV_per_atom": 232, "magnetic_order": "none"}, "notes_on_the_results": {"notes": ["Light that passes straight through the layers has indices of 1.776 and 1.816, which differ by 0.040."]}, "run_times": {"this_property": ["HSE06 single point (24 atoms, 18 k-points): 17 s on 16 vCPUs (Intel Xeon).", "HSE06 DFPT permittivity and Born charges with their ground state (24 atoms, 18 k-points, further k-points of its own for the field's response): 2.8 min on 16 vCPUs (Intel Xeon).", "Together these used 49 vCPU-minutes."]}}